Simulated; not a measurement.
{"formula": "C11H11Cl2N3O3", "space_group": "P-1", "property": "electric field gradients and quadrupole couplings", "method": {"name": "r²SCAN+rVV10", "program": "dft", "known_error": "In our tests on 74 crystals, 83 quadrupole couplings of various elements lay typically 10% from the measured ones, and within 25% four times in five, though small ones can be far off."}, "notes": ["The gradients are for atoms at rest. Vzz is the tensor's principal value of largest size. A coupling is the size of eQVzz/h, for the isotope's tabulated quadrupole moment Q (Stone, IAEA, INDC(NDS)-0833, 2021). A site's number counts its element's sites in the structure's order.", "Our tests had no ²H, and no ¹⁴N in a molecule. Where water or a CH₃, NH₃ or NH₄ group turns, a measured coupling is an average, and can be far smaller.", "The remaining notes are on the crystal's structure and ground state.", "In a crystal of molecules, the gap in r²SCAN+rVV10 was typically 35 to 45% narrower than by G₀W₀ in our tests."], "caution": "Some of these results are doubtful; see the notes after them.", "structure": {"cell": {"a": 6.007, "b": 8.072, "c": 13.551, "alpha": 109.89, "beta": 98.4, "gamma": 93.55}, "sites": [["C", "2i", 0.0102, 0.2101, 0.1141], ["C", "2i", 0.109, 0.2836, 0.0489], ["C", "2i", 0.1331, 0.2368, 0.2156], ["C", "2i", 0.1729, 0.9288, 0.7451], ["C", "2i", 0.1784, 0.6536, 0.4612], ["C", "2i", 0.242, 0.8018, 0.334], ["C", "2i", 0.3032, 0.9592, 0.8558], ["C", "2i", 0.3218, 0.38, 0.0822], ["C", "2i", 0.347, 0.3351, 0.2513], ["C", "2i", 0.437, 0.4057, 0.1839], ["C", "2i", 0.4437, 0.2145, 0.5364], ["H", "2i", 0.0894, 0.5368, 0.3957], ["H", "2i", 0.1303, 0.1877, 0.3554], ["H", "2i", 0.0534, 0.7389, 0.4944], ["H", "2i", 0.1033, 0.881, 0.3553], ["H", "2i", 0.1737, 0.6832, 0.2643], ["H", "2i", 0.2713, 0.6118, 0.522], ["H", "2i", 0.2977, 0.9035, 0.9906], ["H", "2i", 0.3483, 0.1384, 0.5733], ["H", "2i", 0.3735, 0.8777, 0.3139], ["H", "2i", 0.3925, 0.4356, 0.03], ["H", "2i", 0.4364, 0.3543, 0.3305], ["O", "2i", 0.2526, -0.0117, 0.6844], ["O", "2i", 0.352, 0.261, 0.4635], ["O", "2i", 0.49, 0.0473, 0.8869], ["N", "2i", 0.0351, 0.1672, 0.2812], ["N", "2i", 0.2029, 0.8847, 0.9168], ["N", "2i", 0.3357, 0.7488, 0.4219], ["Cl", "2i", 0.0405, 0.7424, 0.0751], ["Cl", "2i", 0.3011, 0.4662, 0.7725]], "relaxed_in": "r²SCAN+rVV10", "starting_structure": "a measured one from the Crystallography Open Database"}, "values": {"sites": {"C1": {"Vzz_1e21_V_per_m2": -1.87, "asymmetry": 0.48}, "C2": {"Vzz_1e21_V_per_m2": 2.95, "asymmetry": 0.9}, "C3": {"Vzz_1e21_V_per_m2": -2.32, "asymmetry": 0.05}, "C4": {"Vzz_1e21_V_per_m2": 2.82, "asymmetry": 0.64}, "C5": {"Vzz_1e21_V_per_m2": 3.22, "asymmetry": 0.17}, "C6": {"Vzz_1e21_V_per_m2": 3.23, "asymmetry": 0.22}, "C7": {"Vzz_1e21_V_per_m2": 2.91, "asymmetry": 0.68}, "C8": {"Vzz_1e21_V_per_m2": 1.68, "asymmetry": 0.25}, "C9": {"Vzz_1e21_V_per_m2": 1.77, "asymmetry": 0.49}, "C10": {"Vzz_1e21_V_per_m2": -3.24, "asymmetry": 0.82}, "C11": {"Vzz_1e21_V_per_m2": 3.53, "asymmetry": 0.61}, "H1": {"Vzz_1e21_V_per_m2": 2.76, "asymmetry": 0.07, "isotope": "2H", "quadrupole_coupling_size_MHz": 0.19, "highest_NQR_line_MHz": 0.146}, "H2": {"Vzz_1e21_V_per_m2": 2.55, "asymmetry": 0.19, "isotope": "2H", "quadrupole_coupling_size_MHz": 0.176, "highest_NQR_line_MHz": 0.141}, "H3": {"Vzz_1e21_V_per_m2": 2.72, "asymmetry": 0.07, "isotope": "2H", "quadrupole_coupling_size_MHz": 0.188, "highest_NQR_line_MHz": 0.145}, "H4": {"Vzz_1e21_V_per_m2": 2.66, "asymmetry": 0.08, "isotope": "2H", "quadrupole_coupling_size_MHz": 0.184, "highest_NQR_line_MHz": 0.141}, "H5": {"Vzz_1e21_V_per_m2": 2.7, "asymmetry": 0.08, "isotope": "2H", "quadrupole_coupling_size_MHz": 0.187, "highest_NQR_line_MHz": 0.144}, "H6": {"Vzz_1e21_V_per_m2": 2.82, "asymmetry": 0.06, "isotope": "2H", "quadrupole_coupling_size_MHz": 0.195, "highest_NQR_line_MHz": 0.149}, "H7": {"Vzz_1e21_V_per_m2": 2.68, "asymmetry": 0.18, "isotope": "2H", "quadrupole_coupling_size_MHz": 0.185, "highest_NQR_line_MHz": 0.148}, "H8": {"Vzz_1e21_V_per_m2": 2.47, "asymmetry": 0.08, "isotope": "2H", "quadrupole_coupling_size_MHz": 0.171, "highest_NQR_line_MHz": 0.132}, "H9": {"Vzz_1e21_V_per_m2": 2.6, "asymmetry": 0.09, "isotope": "2H", "quadrupole_coupling_size_MHz": 0.18, "highest_NQR_line_MHz": 0.139}, "H10": {"Vzz_1e21_V_per_m2": 3.0, "asymmetry": 0.09, "isotope": "2H", "quadrupole_coupling_size_MHz": 0.207, "highest_NQR_line_MHz": 0.16}, "H11": {"Vzz_1e21_V_per_m2": 2.78, "asymmetry": 0.08, "isotope": "2H", "quadrupole_coupling_size_MHz": 0.192, "highest_NQR_line_MHz": 0.148}, "O1": {"Vzz_1e21_V_per_m2": -15.2, "asymmetry": 0.15, "isotope": "17O", "quadrupole_coupling_size_MHz": 9.44, "highest_NQR_line_MHz": 2.82}, "O2": {"Vzz_1e21_V_per_m2": -13.4, "asymmetry": 0.49, "isotope": "17O", "quadrupole_coupling_size_MHz": 8.29, "highest_NQR_line_MHz": 2.38}, "O3": {"Vzz_1e21_V_per_m2": -14.6, "asymmetry": 0.24, "isotope": "17O", "quadrupole_coupling_size_MHz": 9.03, "highest_NQR_line_MHz": 2.68}, "N1": {"Vzz_1e21_V_per_m2": -5.29, "asymmetry": 0.63, "isotope": "14N", "quadrupole_coupling_size_MHz": 2.62, "highest_NQR_line_MHz": 2.37}, "N2": {"Vzz_1e21_V_per_m2": -5.65, "asymmetry": 0.56, "isotope": "14N", "quadrupole_coupling_size_MHz": 2.79, "highest_NQR_line_MHz": 2.49}, "N3": {"Vzz_1e21_V_per_m2": -7.59, "asymmetry": 0.1, "isotope": "14N", "quadrupole_coupling_size_MHz": 3.75, "highest_NQR_line_MHz": 2.91}, "Cl1": {"Vzz_1e21_V_per_m2": 35.9, "asymmetry": 0.17, "Vzz_axis": "towards a neighbouring C", "isotope": "35Cl", "quadrupole_coupling_size_MHz": 70.9, "highest_NQR_line_MHz": 35.6}, "Cl2": {"Vzz_1e21_V_per_m2": 35.6, "asymmetry": 0.1, "Vzz_axis": "towards a neighbouring C", "isotope": "35Cl", "quadrupole_coupling_size_MHz": 70.2, "highest_NQR_line_MHz": 35.2}}}, "ground_state": {"method": "r²SCAN+rVV10", "program": "dft", "energy_above_hull_meV_per_atom": 257, "magnetic_order": "none"}, "notes_on_the_results": {"notes": ["By Löwdin's projections, Cl1's p orbital along the axis of Vzz holds 1.26 electrons, and the two across it 1.93 each on average; Cl2's p orbital along the axis of Vzz holds 1.27 electrons, and the two across it 1.94 each on average. These counts move charge from anions to cations, so they compare only between sites with like neighbours, and to about 0.03 electron. In our tests such counts followed large changes of a gradient, but not always those of about 10%.", "Where the asymmetry is near 1, Vzz's sign and axis say little.", "The remaining notes are on the crystal's structure and ground state.", "Its volume ends 8% smaller than in the measured structure from which it began. The calculation leaves out thermal and zero-point expansion."]}, "run_times": {"this_property": ["r²SCAN+rVV10 single point with electric field gradients (60 atoms, 84 k-points): 17 s on 16 vCPUs (AMD EPYC).", "r²SCAN+rVV10 single point (60 atoms, 84 k-points): 66 s on 16 vCPUs (Intel Xeon).", "Together these used 22 vCPU-minutes."]}}